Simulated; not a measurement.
{"series": "Zr through sheets with two chalcogen vacancies, one in each face and as close as they can be", "what_changes": "the sheet", "about": "These values are gathered from the members' own records, and the series may have further members that aren't given here. A pair of members is compared in the methods that have both. The methods disagree on it if two put it in opposite orders, each by more than any stated margin, and it's otherwise too close to tell if one is within that margin. Signs are counted likewise. A percentage is null where the mean size is within the margin. Agreement between methods doesn't show that they're right.", "quantities": [{"quantity": "the barrier for one neutral atom to pass through, from where it lands on the upper face (0 where it falls into the opening; a low one can hide a deep trap, as it leaves out the energy to get away), in eV"}, {"quantity": "the atom's binding energy in the deepest minimum that was found at the opening with the sheet's atoms in their places, from the free atom (positive where it binds), in eV", "methods_and_checks": ["Plane-wave PAW DFT in our DFT code, on a neutral, free-standing sheet. r²SCAN+rVV10 (in TaS₂ and NbS₂, rev-vdW-DF2) relaxed the minima and paths, which the learned potential PET-MAD-S 1.6 proposed, and the other functionals are single points at its structures. The barriers are unchecked, as we found no measured one for a metal's passage through a known opening. Against related measurements, mostly on supported sheets or bulk crystals, r²SCAN+rVV10 missed two of our marks. Taking a top under the free atom's energy plus 0.3 eV as passable, it gave 4 of 5 reported outcomes (3 of them inferred with DFT's help), but not the only one that was blocked, Au at bilayer silica. For K on graphene it gave a binding 46% (0.46 eV) stronger, and a height just over 7% lower, than those on graphite, against marks of 25% and 7%. It met our marks on 6 bond lengths in graphene's holes (1.2% off on average; 4 are EXAFS fits of N-doped carbon powders) and on adatoms' sites and magnetism (5 of 6 right, but not Co's site). The search can miss a lower path or minimum. A second one, with other random starts and twice the effort, moved 5 of 58 random cases' barriers by over 0.1 eV: one down by 0.4 eV (53%), and four up by 8 to 14%. Another learned potential led DFT to a barrier over 0.1 eV lower in 2 of 27 (by 4 to 5%), and to such a deeper minimum in 1 of 28 (by 7% of its binding). Cells about twice as large moved 10 barriers by 0.05 eV on average (1.5% of their mean, but 45% of the smallest), and their binding energies by up to 7%, though the cases that depend most on the k-mesh weren't among them. In 4 cases VASP, on the same structures, differed by up to 0.02 eV in the barrier (at most 8%) and up to 0.13 eV in the binding energy (29% of that one)."], "members": [{"member": "monolayer 1H-MoSe₂", "r²SCAN+rVV10": 6.08, "HSE06+rVV10": 6.66, "rev-vdW-DF2": 6.31, "RPBE": 5.38}, {"member": "monolayer 1H-MoS₂", "r²SCAN+rVV10": 6.27, "HSE06+rVV10": 6.86, "rev-vdW-DF2": 6.5, "RPBE": 5.54}, {"member": "monolayer 1H-MoTe₂", "note": "In its deepest minimum the guest has taken the site of one Mo, which it has pushed 2.2 Å away. That minimum still counts, as that atom keeps at least half of its bonds.", "r²SCAN+rVV10": 6.26, "HSE06+rVV10": 7.36, "rev-vdW-DF2": 6.31, "RPBE": 5.35}, {"member": "monolayer 1H-NbS₂", "note": "In rev-vdW-DF2 a minimum with an atom of the sheet out of its place lies 0.61 eV deeper.", "rev-vdW-DF2": 7.47, "r²SCAN+rVV10": 7.09, "RPBE": 6.62}, {"member": "monolayer 1H-TaS₂", "rev-vdW-DF2": 7.28, "r²SCAN+rVV10": 6.93, "RPBE": 6.42}, {"member": "monolayer 1H-WS₂", "r²SCAN+rVV10": 5.76, "HSE06+rVV10": 6.24, "rev-vdW-DF2": 5.99, "RPBE": 5.04}, {"member": "monolayer 1T-HfSe₂", "r²SCAN+rVV10": 5.12, "HSE06+rVV10": 5.44, "rev-vdW-DF2": 5.35, "RPBE": 4.71}, {"member": "monolayer 1T-PtSe₂", "note": "In r²SCAN+rVV10 a minimum with an atom of the sheet out of its place lies 1.44 eV deeper. In its deepest minimum the guest has taken the site of one Pt, which it has pushed 2.0 Å away. That minimum still counts, as that atom keeps at least half of its bonds. The finer k-mesh moved r²SCAN+rVV10's barrier from 0.45 to 0.24 eV, so it probably depends on the cell's size too. Another drop relaxed straight into the path's minimum at 0.71 Å, which in r²SCAN+rVV10 is 0.04 eV over the landing on Γ but 0.23 eV under it on the finer k-mesh. From there no barrier into the trap was found, so the one given holds only for an atom that stops at 1.28 Å.", "r²SCAN+rVV10": 8.0, "HSE06+rVV10": 8.24, "rev-vdW-DF2": 8.13, "RPBE": 7.33}, {"member": "monolayer 1T-PtS₂", "note": "In r²SCAN+rVV10 a minimum with an atom of the sheet out of its place lies 2.11 eV deeper. The finer k-mesh moved r²SCAN+rVV10's barrier from 0.29 to 0.16 eV, so it probably depends on the cell's size too. ", "r²SCAN+rVV10": 7.4, "HSE06+rVV10": 7.79, "rev-vdW-DF2": 7.37, "RPBE": 6.34}, {"member": "monolayer 1T-SnS₂", "note": "In r²SCAN+rVV10 a minimum with an atom of the sheet out of its place lies 1.21 eV deeper.", "r²SCAN+rVV10": 7.56, "HSE06+rVV10": 7.9, "rev-vdW-DF2": 7.75, "RPBE": 6.87}, {"member": "monolayer 1T-TiS₂", "note": "In r²SCAN+rVV10 a minimum with an atom of the sheet out of its place lies 0.17 eV deeper. In its deepest minimum the guest has taken the site of one Ti, which it has pushed 3.0 Å away. That minimum still counts, as that atom keeps at least half of its bonds. ", "r²SCAN+rVV10": 6.9, "HSE06+rVV10": 7.03, "rev-vdW-DF2": 7.33, "RPBE": 6.58}, {"member": "monolayer 1T-ZrS₂", "note": "In its deepest minimum the guest has opened a bond of the sheet, and pushed one Zr 2.9 Å from its site. That minimum still counts, as each atom keeps at least half of its bonds. ", "r²SCAN+rVV10": 6.15, "HSE06+rVV10": 6.57, "rev-vdW-DF2": 6.73, "RPBE": 6.04}]}]}